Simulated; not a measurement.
{"formula": "Bi2Se3", "space_group": "R-3m", "property": "Seebeck coefficient against doping and temperature", "of": {"carriers": "electrons"}, "method": {"name": "Boltzmann equation at a constant relaxation time, on HSE06's bands with spin–orbit coupling, as our own script fitted them to its levels and r²SCAN's", "program": "The DFT code and BoltzTraP2 26.3.1", "known_error": "In our tests on five undoped semimetals at 300 K, it had the wrong sign in two, and missed the measured coefficients by 8 to 79 μV/K, while it gave another, Fe₂VAl, a false gap of about 1 eV. In our tests on 16 doped crystals with gaps under 1 eV in r²SCAN, it missed 66 measured coefficients by 20 μV/K in the median, and nine in ten by under 70. Our checks add no k-points between the lines that a note describes, so a value can occasionally be off by several times what they show, above all where many bands cross near an edge, as in a supercell."}, "notes": ["The undoped values hang on the gap, and the coefficient above all on the assumption that electrons and holes have the same relaxation time.", "Each mass is that of one parabolic band with as many electrons and the same conductivity or Seebeck coefficient. Those are of the electrons alone, and count the undoped crystal's own among them.", "The values without an axis are for grains of all orientations side by side.", "While one sign of carrier conducts, the coefficient depends on how the relaxation time changes with energy, and not on its length. The second set of values has scattering in proportion to the density of states, which in doped crystals missed measurements by more, nearly always falling short, and sometimes had the wrong sign.", "Doping only moves the Fermi level in the static crystal's bands, which is crude at 10²¹ per cm³. Phonon drag and polarons are left out, and whether the crystal can be so doped or so heated isn't calculated.", "The remaining notes are on the crystal's structure and ground state.", "Without spin–orbit coupling, the gap in r²SCAN+rVV10 of a compound of Pb, Bi or Po can be far wider than the real one, as it is in PbTe and Bi₂Te₃.", "With spin–orbit coupling a gap in r²SCAN+rVV10 is usually too narrow, so it needn't be nearer the real one than the gap without."], "caution": "Some of these results are doubtful; see the notes after them.", "structure": {"cell": {"a": 4.144, "c": 29.347}, "sites": [["Bi", "6c", 0, 0, 0.3992], ["Se", "3a", 0, 0, 0], ["Se", "6c", 0, 0, 0.2145]], "relaxed_in": "r²SCAN+rVV10", "starting_structure": "a measured one from the Crystallography Open Database"}, "values": {"net_doping_per_cm3": [1e+18, 1e+19, 1e+20, 1e+21], "seebeck_coefficient_microvolt_per_K": {"300 K": [-192, -84, -40, null], "600 K": [-111, -153, -77, null], "900 K": [-52, -124, -109, null]}, "seebeck_coefficient_with_scattering_by_density_of_states_microvolt_per_K": {"300 K": [-111, -18, 10, null], "600 K": [-108, -57, 0, null], "900 K": [-87, -73, -15, null]}, "seebeck_coefficient_by_axis_microvolt_per_K": {"a": {"300 K": [-194, -85, -43, null], "600 K": [-126, -157, -80, null], "900 K": [-77, -139, -111, null]}, "c": {"300 K": [-171, -68, 13, null], "600 K": [15, -108, -13, null], "900 K": [162, 44, -59, null]}}, "conductivity_over_relaxation_time_1e18_per_ohm_m_s": {"300 K": [0.29, 2.0, 11, null], "600 K": [0.6, 1.8, 10, null], "900 K": [1.7, 2.2, 9.4, null]}, "conductivity_over_relaxation_time_by_axis_1e18_per_ohm_m_s": {"a": {"300 K": [0.38, 2.7, 15, null], "600 K": [0.81, 2.4, 14, null], "900 K": [2.3, 3.0, 14, null]}, "c": {"300 K": [0.092, 0.52, 1.3, null], "600 K": [0.19, 0.43, 1.2, null], "900 K": [0.55, 0.55, 1.1, null]}}, "undoped_seebeck_coefficient_microvolt_per_K": {"300 K": -90, "600 K": -64, "900 K": -40}, "undoped_seebeck_coefficient_with_scattering_by_density_of_states_microvolt_per_K": {"300 K": -126, "600 K": -108, "900 K": -88}, "undoped_seebeck_coefficient_by_axis_microvolt_per_K": {"a": {"300 K": -105, "600 K": -82, "900 K": -67}, "c": {"300 K": 3, "600 K": 78, "900 K": 176}}, "undoped_conductivity_over_relaxation_time_1e18_per_ohm_m_s": {"300 K": 0.065, "600 K": 0.54, "900 K": 1.7}, "undoped_conductivity_over_relaxation_time_by_axis_1e18_per_ohm_m_s": {"a": {"300 K": 0.084, "600 K": 0.71, "900 K": 2.3}, "c": {"300 K": 0.026, "600 K": 0.19, "900 K": 0.56}}, "undoped_carriers_of_each_sign_per_cm3": {"300 K": 1.4e+17, "600 K": 1.9e+18, "900 K": 8.4e+18}, "fermi_level_above_the_conduction_band_bottom_eV": {"300 K": [0.03, 0.14, 0.36, null], "600 K": [0.01, 0.1, 0.34, null], "900 K": [0.04, 0.08, 0.31, null]}, "conductivity_mass_in_electron_masses": {"300 K": [0.1, 0.14, 0.27, null], "600 K": [0.14, 0.17, 0.28, null], "900 K": [0.2, 0.21, 0.3, null]}, "seebeck_mass_in_electron_masses": {"300 K": [0.095, 0.14, 0.29, null], "600 K": [0.14, 0.16, 0.29, null], "900 K": [0.19, 0.2, 0.29, null]}, "highest_power_factor_over_relaxation_time_1e10_W_per_m_K2_s": {"300 K": 1.7, "600 K": 5.9, "900 K": 11}, "doping_at_that_power_factor_per_cm3": {"300 K": 1e+20, "600 K": 1e+20, "900 K": 1e+20}, "seebeck_coefficient_at_that_power_factor_microvolt_per_K": {"300 K": -39, "600 K": -78, "900 K": -103}, "with_a_coefficient_of_at_least_100_microvolt_per_K": {"highest_power_factor_over_relaxation_time_1e10_W_per_m_K2_s": {"300 K": 1.4, "600 K": 5.6}, "doping_at_that_power_factor_per_cm3": {"300 K": 6e+18, "600 K": 4e+19}, "seebeck_coefficient_at_that_power_factor_microvolt_per_K": {"300 K": -101, "600 K": -101}}, "gap_of_these_bands_eV": 0.09}, "ground_state": {"method": "r²SCAN+rVV10", "program": "dft", "energy_above_hull_meV_per_atom": 0, "magnetic_order": "none"}, "notes_on_the_results": {"notes": ["The bands are r²SCAN's, corrected by a fit to HSE06's own levels at 52 k-points. Near the edges the fit misses a point that is left out of it by about 12 meV, on average.", "The bands have a gap of 0.09 eV, against a gap of 0.02 eV in r²SCAN with spin–orbit coupling. A narrow gap or an overlap can change much with the method, and these results with it.", "Within 0.3 eV of their bottom, the conduction bands have minima at Γ (one valley).", "The sums count the calculated bands' states within 1.2 eV of the band edges, with BoltzTraP2's limit on the Fermi function's argument (fd._FD_XMAX) set to 60. For the second set, our script finds the mean squared velocity at each energy in bins of 0.005 meV, on up to eight randomly shifted k-meshes.", "BoltzTraP2 interpolated the bands from 926 k-points that symmetry leaves distinct, and misses further points near the edges by about 1 meV. The crystal's lattice planes lie up to 9.8 Å apart, so each k-point near a band edge was put on a line of 16 across the zone, at right angles to those planes. As a check, the sums were repeated with lines of half as many, and with a Fourier series that is smoother from one line to the next, and on a coarser mesh of the interpolated bands, each time with other random shifts. That changes the given tables of Seebeck coefficients and conductivities by 3% or less, with a coefficient's size taken as at least 86 μV/K and at most 500.", "The undoped crystal's own electrons and holes change the coefficient by 10 μV/K or more up to 10¹⁸ per cm³ at 600 K and up to 10¹⁹ at 900 K, and the second set's often at heavier doping and lower temperature too. Those values hang on the gap, and on giving electrons and holes the same relaxation time.", "A null Seebeck coefficient at one doping is where the Fermi level would lie over 0.5 eV beyond the gap, which wasn't calculated.", "The highest power factor is sought among the dopings of 10¹⁷ to 10²¹ per cm³ that give the coefficient the carriers' own sign, and leave the Fermi level within 0.5 eV of the gap. At 300 and 600 K its coefficient is under 100 μV/K in size, so the carriers' own conduction of heat would leave a poor thermoelectric."]}, "run_times": {"this_property": ["r²SCAN single point, 2 runs (5 atoms): 3 s (100 k-points) and 5 s (338 k-points) on 4 vCPUs (Intel Xeon).", "r²SCAN single point with band energies, 2 runs (5 atoms, 200 k-points): 5 s (bands at 7 k-points) and 8 s (bands at 104 k-points) on 4 vCPUs (Intel Xeon).", "r²SCAN+SOC single point with band energies, 7 runs (5 atoms, 121 k-points): from 21 s (bands at 42 k-points) to 51 s (bands at 155 k-points) on 16 vCPUs, summing to 5.0 min.", "r²SCAN+SOC single point with band energies, 3 runs (5 atoms, 121 k-points): from 32 s (bands at 8 k-points) to 53 s (bands at 25 k-points) on 4 vCPUs (AMD EPYC), summing to 2.0 min.", "Gaussian-process model of a hybrid's correction to the bands, 4 runs: 1 to 2 s each on 4 vCPUs (AMD EPYC), summing to 5 s.", "HSE06+SOC single point with band energies, 3 runs (5 atoms, 49 k-points, light settings): from 2.7 min (bands at 13 k-points) to 5.6 min (bands at 18 k-points) on 16 vCPUs (AMD EPYC), summing to 11 min.", "BoltzTraP2, band interpolation and Boltzmann transport, 4 runs (5 atoms, 4 bands): from 28 s to 66 s (both of those: 926 irreducible k-points) on 4 vCPUs (AMD EPYC), summing to 3.1 min.", "BoltzTraP2, band interpolation and search for valleys (5 atoms, 4 bands, 159 irreducible k-points): 11 s on 4 vCPUs (AMD EPYC).", "Together these used 4.7 vCPU-hours."]}}